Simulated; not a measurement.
{"formula": "Ca2ZnSi", "space_group": "P2_1/m", "property": "electric field gradients and quadrupole couplings", "method": {"name": "r²SCAN", "program": "dft", "known_error": "In our tests on 74 crystals, 83 quadrupole couplings of various elements lay typically 10% from the measured ones, and within 25% four times in five, though small ones can be far off."}, "notes": ["The gradients are for atoms at rest. Vzz is the tensor's principal value of largest size. A coupling is the size of eQVzz/h, for the isotope's tabulated quadrupole moment Q (Stone, IAEA, INDC(NDS)-0833, 2021). A site's number counts its element's sites in the structure's order."], "caution": "Some of these results are doubtful; see the notes after them.", "values": {"sites": {"Ca1": {"Vzz_1e21_V_per_m2": -0.58, "asymmetry": 0.53, "isotope": "43Ca", "quadrupole_coupling_size_MHz": 0.571, "highest_NQR_line_MHz": 0.119}, "Ca2": {"Vzz_1e21_V_per_m2": -0.62, "asymmetry": 0.2, "isotope": "43Ca", "quadrupole_coupling_size_MHz": 0.614, "highest_NQR_line_MHz": 0.131}, "Zn": {"Vzz_1e21_V_per_m2": 12.1, "asymmetry": 0.13, "Vzz_axis": "along c", "isotope": "67Zn", "quadrupole_coupling_size_MHz": 35.7, "highest_NQR_line_MHz": 10.7}, "Si": {"Vzz_1e21_V_per_m2": -0.26, "asymmetry": 0.2}}}, "structure": {"cell": {"a": 6.077, "b": 4.239, "c": 8.151, "beta": 109.82}, "sites": [["Ca", "2e", 0.2032, 0.25, 0.4217], ["Ca", "2e", 0.218, 0.25, 0.933], ["Zn", "2e", 0.619, 0.25, 0.7757], ["Si", "2e", 0.6378, 0.25, 0.2861]], "relaxed_in": "r²SCAN", "starting_structure": "a calculated one from the Alexandria database"}, "ground_state": {"method": "r²SCAN", "program": "dft", "energy_above_hull_meV_per_atom": 27, "magnetic_order": "none"}, "notes_on_the_results": {"notes": ["At Ca1, Ca2 and Si, a coarser mesh of k-points may change the gradient by up to a quarter, or by 0.04 × 10²¹ V/m² where it is small.", "The remaining notes are on the crystal's structure and ground state.", "The ground state's bands, in r²SCAN, touch or overlap only slightly, and that functional can close a real gap."]}, "run_times": {"this_property": ["r²SCAN single point with electric field gradients, 2 runs (8 atoms): 14 s (972 k-points) and 21 s (1,960 k-points) on 16 vCPUs (AMD EPYC)."]}}